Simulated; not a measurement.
{"formula": "Tl2AcNp3O12", "space_group": "C2/m", "property": "magnetic ground state among collinear orders", "method": {"name": "r²SCAN+U (U = 1 eV on Np)", "program": "dft", "known_error": "Our tests don't give its error for the magnetic order of a compound of Np or Pu, and it can choose the wrong order, or give one to a crystal that really has none."}, "notes": ["The moments are spins alone, and a site's is that within a sphere whose radius is about 0.4 of its atom's shortest bond.", "A label such as Np2 counts that element's sites, in the structure's order.", "The values with spin–orbit coupling rest on a further run, with no atom moved and the spins started along c. All the others leave it out. A small change in an actinide's spin doesn't show that the coupling matters little.", "The moments on neptunium are the spins alone, without the orbital moment, which opposes the spin and is usually as large or larger. The real moments on neptunium, and their order, may be quite different, or they may vanish.", "With spin–orbit coupling a gap in r²SCAN+U is usually too narrow, so it needn't be nearer the real one than the gap without.", "With a U, an order of the f orbitals can distort a crystal far more than it really does."], "caution": "Some of these results are doubtful; see the notes after them.", "values": {"magnetic_order": "antiferromagnetic", "kind_of_order_is_decided_in_this_method": true, "net_moment_μB_per_formula_unit": 0.0, "site_moments_μB": {"Np2": [0.91, -0.91], "O4": [0.04, -0.04]}, "with_spin_orbit": {"sizes_of_spin_moments_μB": {"Np": {"from": 0.0, "to": 0.85}}}, "without_it_on_the_same_k_points": {"sizes_of_spin_moments_μB": {"Np": {"from": 0.0, "to": 0.91}}}, "list_of_orders": [{"order": "the ground state's order (spins opposed in all of the Np2–Np2 pairs at 4.07 Å, all at 5.94 Å and all at 7.06 Å)", "energy_meV_per_magnetic_atom": -4.9}, {"order": "spins opposed in all of the Np2–Np2 pairs at 4.07 Å, none at 5.94 Å and all at 7.06 Å", "energy_meV_per_magnetic_atom": -4.9}, {"order": "spins opposed in all of the Np2–Np2 pairs at 4.07 Å, all at 5.94 Å and none at 7.06 Å", "energy_meV_per_magnetic_atom": -4.7}, {"order": "spins opposed in all of the Np2–Np2 pairs at 4.07 Å, none at 5.94 Å and none at 7.06 Å", "energy_meV_per_magnetic_atom": -4.6}, {"order": "parallel spins", "energy_meV_per_magnetic_atom": 0}]}, "structure": {"cell": {"a": 11.881, "b": 8.145, "c": 7.225, "beta": 115.99}, "sites": [["Tl", "4i", 0.3938, 0, 0.6293], ["Ac", "2a", 0, 0, 0], ["Np", "2c", 0, 0, 0.5], ["Np", "4e", 0.25, 0.25, 0], ["O", "4i", 0.1385, 0, 0.4452], ["O", "4i", 0.2503, 0, 0.0935], ["O", "8j", 0.0733, 0.1714, 0.7404], ["O", "8j", 0.1473, 0.2866, 0.131]], "relaxed_in": "r²SCAN+U (U = 1 eV on Np)", "starting_structure": "a calculated one from the Alexandria database"}, "ground_state": {"method": "r²SCAN+U", "program": "dft", "energy_above_hull_meV_per_atom": 52}, "notes_on_the_results": {"notes": ["By their coarse meshes of k-points, the list's energies can be several meV off.", "The crystal's relaxation began in space group R-3m with 18 atoms in the primitive cell, and didn't keep that symmetry.", "Spins are opposed in all of the Np2–Np2 pairs at 4.07 Å. The spins form alternating (110) layers, 3.2 Å apart. The pairs that O bridges at over 140° are Np–O–Np at 4.07 Å (143°), all opposed.", "This is the lowest state found from nine collinear starts. The list's distances and energies, per magnetic atom, are from rougher runs with fewer k-points, on the structure relaxed from parallel spins. With the two compared states relaxed and with the full k-points, this state lies 4.9 meV per magnetic atom below parallel spins. The list leaves out further states, from 0.0 up. The atoms that count as magnetic here are 2/3 of the Np.", "The electrons with a U may settle in several states, and this is the lowest that a search found in this cell. The orbitals with a U have less symmetry than the starting structure, and the atoms were free to follow. A run that starts from free atoms' orbitals, with high parallel spins, ends instead in a metal. That lies 14 meV per atom above the lowest state that a search of the orbitals finds, with both on a starting guess that a learned potential had relaxed and DFT hadn't."]}}